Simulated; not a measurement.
{"formula": "Bi2WO6", "space_group": "C2/m", "property": "infrared spectrum", "method": {"name": "r²SCAN, from the harmonic vibrations at Γ and the Born charges", "program": "dft", "known_error": "In our tests of r²SCAN on 200 measured infrared and Raman lines of 41 crystals, half of the frequencies were within 1.6% and nine in ten within 7%, soft ones worst, but no intensity was compared with a measurement."}, "notes": ["By symmetry, the optical modes are 18Ag + 9Bg, seen in Raman spectra alone; and 8Au + 16Bu, seen in infrared spectra alone.", "The lines are at their harmonic, transverse frequencies, and a negative one is imaginary. Stability away from Γ wasn't calculated. Only some are described one by one, mostly the strongest. Intensities are areas, averaged over directions and for a mole of the formula as it's written. A relative one has the largest as 100, and is null where symmetry forbids the line. Brackets give the direction of the field that is absorbed. Only the main shares of the kinetic energy are given. A line with no motion named may still stretch bonds.", "The values leave out spin–orbit coupling.", "The remaining notes are on the crystal's structure and ground state.", "A real form can lie above another if it is made at high pressure or temperature. DFT can also misrank two forms, as r²SCAN puts rutile above anatase, and hcp Co above bcc.", "With spin–orbit coupling a gap in r²SCAN is usually too narrow, so it needn't be nearer the real one than the gap without."], "caution": "Some of these results are doubtful; see the notes after them.", "structure": {"cell": {"a": 16.207, "b": 3.809, "c": 8.246, "beta": 102.11}, "sites": [["Bi", "4i", 0.167, 0, 0.0697], ["Bi", "4i", 0.1799, 0, 0.6035], ["W", "4i", 0.4967, 0, 0.2961], ["O", "4i", 0.0062, 0, 0.6852], ["O", "4i", 0.2318, 0, 0.3647], ["O", "4i", 0.2526, 0, 0.8819], ["O", "4i", 0.3917, 0, 0.1614], ["O", "4i", 0.422, 0, 0.4898], ["O", "4i", 0.4288, 0, 0.8328]], "relaxed_in": "r²SCAN", "starting_structure": "a calculated one from the Materials Project"}, "values": {"infrared_active_lines": 24, "strongest_line_cm-1": null, "as_calculated_for_the_unstable_structure": {"strongest_line_cm-1": null, "its_intensity_km_per_mol": null, "total_intensity_km_per_mol": 14465, "highest_polar_longitudinal_frequency_cm-1": 918, "lines": [{"frequency_cm-1": -160, "symmetry": "Au (∥ b)", "relative_intensity": 100, "raman_active": false, "kinetic_energy": "O 80%, W 19%"}, {"frequency_cm-1": -89, "symmetry": "Bg", "relative_intensity": null, "raman_active": true, "kinetic_energy": "W 89%"}, {"frequency_cm-1": 234, "symmetry": "Bu (⊥ b)", "relative_intensity": 19, "raman_active": false, "kinetic_energy": "O 93%"}, {"frequency_cm-1": 261, "symmetry": "Bu (⊥ b)", "relative_intensity": 18, "raman_active": false, "kinetic_energy": "O 92%"}, {"frequency_cm-1": 433, "symmetry": "Bu (⊥ b)", "relative_intensity": 13, "raman_active": false, "kinetic_energy": "O 96%"}, {"frequency_cm-1": 604, "symmetry": "Bu (⊥ b)", "relative_intensity": 22, "raman_active": false, "kinetic_energy": "O 93%", "motion": "stretches W–O"}, {"frequency_cm-1": 629, "symmetry": "Au (∥ b)", "relative_intensity": 39, "raman_active": false, "kinetic_energy": "O 100%", "motion": "stretches W–O"}, {"frequency_cm-1": 775, "symmetry": "Bu (⊥ b)", "relative_intensity": 15, "raman_active": false, "kinetic_energy": "O 94%", "motion": "stretches W–O"}, {"frequency_cm-1": 870, "symmetry": "Bu (⊥ b)", "relative_intensity": 18, "raman_active": false, "kinetic_energy": "O 96%", "motion": "stretches W–O"}, {"frequency_cm-1": 891, "symmetry": "Ag", "relative_intensity": null, "raman_active": true, "kinetic_energy": "O 95%", "motion": "stretches W–O"}], "all_absorbing_lines_cm-1": [-160, 24, 41, 48, 70, 79, 129, 187, 234, 260, 261, 267, 282, 309, 332, 348, 367, 384, 433, 456, 604, 629, 775, 870], "their_relative_intensities": [100, 2, 0, 3, 5, 7, 4, 12, 19, 6, 18, 0, 7, 0, 8, 1, 9, 3, 13, 8, 22, 39, 15, 18]}}, "ground_state": {"method": "r²SCAN", "program": "dft", "energy_above_hull_meV_per_atom": 22, "magnetic_order": "none"}, "notes_on_the_results": {"notes": ["The mode at 160i cm⁻¹ would give the strongest line if its frequency were real. No line or strength counts as a value, since the structure is unstable.", "The Born charges, as means over directions and each element's atoms, are 4.93 for Bi, 8.11 for W and −3.00 for O.", "An imaginary frequency means that in r²SCAN the crystal would distort along that vibration. Moving the atoms along the vibration at 160i cm⁻¹ would lower the space group to C2.", "The remaining notes are on the crystal's structure and ground state.", "The crystal lies 22 meV per atom above another structure of this formula, a measured one (COD 2108252) in space group Pca2_1.", "Without spin–orbit coupling, a wide gap in r²SCAN of an oxide of Bi is typically within about 10% of the measured edge of absorption."]}, "run_times": {"this_property": ["r²SCAN DFPT Γ-point phonons, permittivity and Born charges with their ground state (18 atoms, 80 k-points, 320-point k-mesh for the field's response in a reduced basis): 24 min on 16 vCPUs (Intel Xeon)."]}}